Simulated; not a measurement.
{"formula": "LaNbO4", "space_group": "C2/c", "property": "core-level shift in X-ray photoemission", "of": {"line": "La 3d", "reference": "fcc lanthanum, in space group 225"}, "method": {"name": "r²SCAN without spin–orbit coupling, with a core electron taken out of one atom in a supercell of 72 atoms, and the valence electrons relaxed (ΔSCF). Our own script subtracts the reference crystal's result", "program": "VASP 6.6.1, with our DFT code and pydefect 0.10.1 for a charged supercell's images", "known_error": "We have set no line of La against a measurement, and it may miss by more than other elements' did. In our tests on 16 lines of oxides with a gap, 11 shifts were 0.4 to 1.5 eV above the measured ones, by 1.1 on average, and the others, which were Ti's and those of the narrow-gap Bi₂O₂Se, were up to 0.8 below them."}, "notes": ["The hole leaves the supercell charged. The screening part includes a correction of +0.47 eV for its periodic images, with the electrons' permittivity of 4.2 to 4.6 that our DFT code gives in r²SCAN.", "Counted from the valence band's top, as the known error's measurements of such crystals are too, a shift tells as much of that top as of the atom's charge. Counted from the Fermi level, as most spectra are, the line would lie higher by up to that top's real distance from the conduction band. The top is r²SCAN's, whose error differs between kinds of state, so a small shift between two crystals with unlike tops may be the functional's.", "A real line of La is often split, since a hole can change the filling of the f shell or couple to it, and this gives only one energy for it. The shell needn't screen the hole here as it does in the reference, which can itself shift the line by 1 eV or more. In our tests, a second code's shift was 0.7 eV lower than VASP's for La in LaN, and 1.2 for Ce in CeO₂.", "A positive shift is a higher binding energy than the reference's. The initial-state part is from the level's depth in the ground state, and the screening part is positive where the hole is screened less well than in the reference. Satellites, vibrations and surfaces are left out.", "The level's depth is from the crystal's own cell, and the screening part from two runs of the supercell with the same settings, with the hole and without. There the hole's atom is a species of its own, and the others may have softer PAW files.", "The reference was calculated at its structure as relaxed in r²SCAN.", "The remaining notes are on the crystal's structure and ground state.", "In a wide-gap oxide of Ti, V, Nb, Ta, Mo or W, the gap in r²SCAN is typically 0 to 15% below the measured edge of absorption, by our tests."], "structure": {"cell": {"a": 7.4, "b": 11.562, "c": 5.24, "beta": 131.51}, "sites": [["La", "4e", 0, 0.1287, 0.25], ["Nb", "4e", 0, 0.6069, 0.25], ["O", "8f", 0.1496, 0.2949, 0.6601], ["O", "8f", 0.2385, 0.4665, 0.1791]], "relaxed_in": "r²SCAN", "starting_structure": "a measured one from the Crystallography Open Database"}, "values": {"binding_energy_shift_eV": 0.65, "initial_state_part_eV": -3.59, "screening_part_eV": 4.24, "counted_from": "the valence band's top", "reference_counted_from": "the Fermi level"}, "ground_state": {"method": "r²SCAN", "program": "our DFT code", "energy_above_hull_meV_per_atom": 0, "magnetic_order": "none"}, "notes_on_the_results": {"notes": ["Only the shift is given, since we have no measured line of the reference to set a scale."]}, "run_times": {"this_property": ["Our DFT code, r²SCAN DFPT permittivity and Born charges with their ground state (12 atoms, 60 k-points, 96-point k-mesh for the field's response in a reduced basis): 73 s on 16 vCPUs (AMD EPYC).", "pydefect, image-charge correction: 2 s on 4 vCPUs (AMD EPYC).", "Its runs, timed or not, include those on its reference."]}}